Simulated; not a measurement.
{"formula": "RhAuIn2", "space_group": "P4/mmm", "property": "Bader charges", "method": {"name": "r²SCAN, with Bader's analysis of the density", "program": "our DFT code", "known_error": "In our tests on over 100 crystals, our DFT code's and VASP's mean charges of an element differed by 0.01 e in the median, and by about 0.3 e at most, in perchlorates, where our DFT code's match a calculation with all the electrons."}, "notes": ["A Bader charge is not an oxidation state: in a salt it's usually smaller, and in an alloy it also counts how the atoms share the space.", "Our own script averages the atoms' charges, and gives any maximum of the density on a bond between two like atoms of a non-metal or metalloid to those atoms.", "Electrons between the atoms, as in an electride, count as an atom's unless the density has a maximum there.", "The values leave out spin–orbit coupling."], "values": {"mean_charges_e": {"Rh": -0.71, "Au": -0.72, "In": 0.71}, "mean_basin_volumes_Å3": {"Rh": 18.4, "Au": 22.0, "In": 16.0}}, "structure": {"cell": {"a": 3.188, "c": 7.122}, "sites": [["Rh", "1a", 0, 0, 0], ["Au", "1b", 0, 0, 0.5], ["In", "2h", 0.5, 0.5, 0.2296]], "relaxed_in": "r²SCAN", "starting_structure": "a calculated one from the Alexandria database"}, "ground_state": {"method": "r²SCAN", "program": "our DFT code", "energy_above_hull_meV_per_atom": 104, "magnetic_order": "none"}, "run_times": {"this_property": ["Our DFT code, r²SCAN single point with Bader charges (4 atoms, 2,890 k-points): 28 s on 4 vCPUs (Intel Xeon)."]}}